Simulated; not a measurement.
{"formula": "CuGeO3", "space_group": "Pmma", "property": "vacancy", "of": {"defect": "O vacancy", "site": ["O", "4j", 0.0776, 0.5, 0.2222], "charge": 0}, "method": {"name": "r²SCAN+rVV10 supercell, relaxed in a fixed cell", "program": "our DFT code", "known_error": "In 25 pure metals the vacancy's energy was 0.3 eV from the measured one on average and up to 1.1 eV off, and O's in twelve oxides 0.8 eV and up to 1.9; no alloy or metallic compound was checked, and of magnetic compounds only two oxides, whose O vacancies were 0.3 and 0.9 eV too high."}, "notes": ["It is in an antiferromagnetic supercell of 80 atoms that repeats every 10.1 Å.", "In the compound the chemical potential of O is at most its element's, and wherever it is lower, the vacancy costs less by as much.", "Only the neutral defect was calculated, though in a crystal with a gap a charged one may cost less.", "An element's sites are numbered in the order in which the structure lists them.", "The remaining notes are on the crystal's structure and ground state.", "Without a U, the gap in r²SCAN+rVV10 of a compound with moments on an open d shell can be several times too narrow.", "r²SCAN+rVV10 can choose the wrong magnetic order, or give one to a crystal that really has none."], "structure": {"cell": {"a": 8.23, "b": 2.947, "c": 4.819}, "sites": [["Cu", "2a", 0, 0, 0], ["Ge", "2f", 0.25, 0.5, 0.4337], ["O", "2e", 0.25, 0, 0.6403], ["O", "4j", 0.0776, 0.5, 0.2222]], "relaxed_in": "r²SCAN+rVV10", "starting_structure": "a measured one from the Crystallography Open Database"}, "values": {"formation_energy_with_its_atom_put_in_its_element_eV": 3.39, "the_same_with_no_atom_moved_eV": 4.09, "element_as": "O₂ molecules", "change_of_net_moment_muB": 0.0}, "ground_state": {"method": "r²SCAN+rVV10", "program": "our DFT code", "energy_above_hull_meV_per_atom": 61, "magnetic_order": "antiferromagnetic"}, "notes_on_the_results": {"notes": ["Of the sites that DFT relaxed, the cheapest is O2.", "Relaxing moves the nearest atoms: 1 Ge by 0.46 Å inwards; 2 Cu by 0.14 Å inwards on average. The distances that shorten by 0.4 Å or more, to under 3.6 Å, are 2 Cu–Ge from 3.28 to 2.73 Å, 2 Cu–O from 3.92 to 3.50 Å and 1 Ge–O from 4.15 to 3.55 Å.", "The crystal's gap in r²SCAN+rVV10 is 1.65 eV, and the vacancy leaves 2.0 empty states in it, about 1.3 eV above the valence band. Its filled levels lie in the valence band or near it, so any electrons that it frees lie that low, which doesn't rule out a deep donor.", "A learned potential (PET-OMat) gave DFT its first guesses, and found no other low minimum by pushing the atoms around this vacancy. From the undistorted crystal, DFT reached the same energy. Also relaxed: O1, 0.42 eV higher (its largest move is Ge's 0.17 Å).", "The remaining notes are on the crystal's structure and ground state.", "An estimate puts this formula's other structure higher. It rests on a stored DFT result in VASP's r²SCAN+rVV10, shifted by a fit to the scale of our DFT code's r²SCAN+rVV10. Only the shift depends on a structure that a learned potential relaxed."]}, "run_times": {"this_property": ["The learned potential PET-OMat, relaxations of a supercell with a vacancy (79 atoms, 2 defect positions): 59 s on 16 vCPUs (AMD EPYC).", "Our DFT code, r²SCAN+rVV10 relaxation in a fixed cell, 4 runs (9 k-points, spin-polarised): from 62 s (79 atoms, 5 steps) to 1.9 min (79 atoms, 9 steps) on 16 vCPUs (AMD EPYC), summing to 6.2 min.", "Our DFT code, r²SCAN+rVV10 single point, 4 runs (spin-polarised): from 9 s (20 atoms, 108 k-points) to 2.6 min (79 atoms, 3×3×3 k-mesh) on 16 vCPUs (AMD EPYC), summing to 4.4 min.", "Our DFT code, r²SCAN+rVV10 single point (20 atoms, 36 k-points, spin-polarised): 9 s on 4 vCPUs (AMD EPYC).", "Together these used 3.1 vCPU-hours.", "Its runs, timed or not, include those on the perfect crystal, but not any shared ones behind its element's energy."]}}